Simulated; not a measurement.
{"material": "monolayer α-In₂Se₃ (tetrahedral In down) on Ag(111)", "family": "contacts to monolayer semiconductors", "design": {"channel": "tetra-down-In2Se3", "contact": "Ag", "face": null}, "system": "monolayer α-In₂Se₃ (tetrahedral In down) on Ag(111)", "channel": "α-In₂Se₃ (tetrahedral In down)", "contact": "Ag", "contact_structure": "fcc", "contact_face": "(111)", "method": "One unstrained sheet on a slab of the contact, relaxed in r²SCAN+rVV10 by our DFT code, with 0.1 eV of Gaussian smearing, from a structure that the learned potential PET-MAD had chosen and relaxed. The free sheet's HSE06 band edges, with spin–orbit shifts from r²SCAN in VASP, are placed by the electrostatic potential at the sheet's innermost atoms. The values are the cells' weighted mean.", "check_against_measurements": {"summary": "Against published spectra of 18 monolayers on clean conductors (such as those of Bruix et al.), hole barriers were 0.20 eV off (root mean square, and 0.64 at worst), and the change from one channel to another 0.13 eV off, while three monolayer transistors' electron barriers (Xing et al. and Liu et al.) were 0.16 to 0.63 eV under the calculated ones. The change from one contact to another is much less sure: in those spectra it was 0.23 eV off, no better than predicting no change (0.20), and in devices, mostly of thicker flakes that were calculated as one sheet, it was 0.34 eV off against 0.42, a gain that rests on one laboratory's series, with only 5 of 14 large calculated changes measured at half their size or more. One more measured contact gave no result, as its relaxation didn't settle. A later comparison, with one spectrum each of MoSSe, WSSe, PtTe₂, phosphorene, arsenene and PbI₂ (such as that of Sakano et al.), was worse: their hole barriers were 0.38 eV off (0.73 for phosphorene), and a change of channel 0.41 eV, against 0.73 for predicting none. Beyond those, only the dichalcogenides of Mo and W, PtSe₂, InSe and GaSe were compared. The other properties, the metallic compounds and most of the other contacts weren't.", "properties": {"electron barrier": {"bar": "missed, with an error of 0.23 eV in a change of contact in spectra, against 0.20 for predicting no change, though it met the bar in devices and, over all the spectra, for a change of channel", "least_change_taken_as_resolved": "0.45 eV"}, "hole barrier": {"bar": "missed, with an error of 0.23 eV in a change of contact in spectra, against 0.20 for predicting no change, though it met the bar in devices and, over all the spectra, for a change of channel", "least_change_taken_as_resolved": "0.45 eV"}}, "failed": {"a barrier's change between two contacts, against spectra": "an error in a change of 0.23 eV, against a bar of 0.40 and 0.20 for predicting no change, though it beat that against devices"}}, "limits": "This is an ideal, clean and static contact to an undoped sheet, unlike a metal that is evaporated straight onto one. The free sheet's edges are moved rigidly, which leaves out the contact's screening of the gap and the mixing of their states. Barriers read from transistors can be far lower. Only pure Fe, Co and Ni have spin, and no charge density wave is looked for, though a contact's free top layer can relax into one. The sheet can shift one thin slab's work function by up to about 0.3 eV.", "notes": ["its edges are moved with the potential at its middle, so once carriers enter a band that lies on one side, the barriers can be off by about 0.3 eV"], "caution": "Some of these results are doubtful; see the notes after them.", "definitions": "The electron barrier is the sheet's conduction edge less the Fermi level, and the hole barrier the Fermi level less its valence edge. The spacing is between the two facing planes of atoms. The work of separation parts the two without letting either relax.", "free_sheet": {"structure": "α", "lattice_A": [4.028, 4.028], "ionisation_energy_eV": 5.498, "electron_affinity_eV": 3.96}, "values": {"electron_barrier_eV": 0.168, "hole_barrier_eV": 1.37, "work_function_of_slab_underside_eV": 4.357, "vacuum_level_change_on_adding_sheet_eV": 1.156, "rigid_work_of_separation_J_per_m2": 0.555, "spacing_between_outer_planes_A": 2.723}, "cells": [{"contact_thickness": "4 planes", "contact_strains": [0.0254, 0.0254], "area_A2": 98.35, "weight": 0.5, "values": {"electron_barrier_eV": 0.153, "hole_barrier_eV": 1.385, "work_function_of_slab_underside_eV": 4.348, "vacuum_level_change_on_adding_sheet_eV": 1.146, "rigid_work_of_separation_J_per_m2": 0.571, "spacing_between_outer_planes_A": 2.705}, "largest_force_eV_per_A": 0.023, "structure_from_learned_potential": {"cell_A": [[-2.014, 10.465, 0.0], [-8.056, -6.976, 0.0], [0.0, 0.0, 30.502]], "symbols": ["Se", "In", "Se", "In", "Se", "Se", "In", "Se", "In", "Se", "Se", "In", "Se", "In", "Se", "Se", "In", "Se", "In", "Se", "Se", "In", "Se", "In", "Se", "Se", "In", "Se", "In", "Se", "Se", "In", "Se", "In", "Se", "Ag", "Ag", "Ag", "Ag", "Ag", "Ag", "Ag", "Ag", "Ag", "Ag", "Ag", "Ag", "Ag", "Ag", "Ag", "Ag", "Ag", "Ag", "Ag", "Ag", "Ag", "Ag", "Ag", "Ag", "Ag", "Ag", "Ag", "Ag", "Ag", "Ag", "Ag", "Ag", "Ag", "Ag", "Ag", "Ag", "Ag", "Ag", "Ag", "Ag", "Ag", "Ag", "Ag", "Ag", "Ag", "Ag", "Ag", "Ag", "Ag", "Ag", "Ag", "Ag"], "positions_A": [[-10.376, 0.243, 16.652], [-10.364, 2.555, 17.981], [-10.371, 2.574, 20.489], [-8.363, 1.408, 22.204], [-10.376, 0.242, 23.497], [-12.398, 3.732, 16.721], [-12.388, 6.063, 17.999], [-12.383, 6.065, 20.503], [-10.374, 4.895, 22.204], [-12.385, 3.729, 23.502], [-8.357, 3.726, 16.668], [-8.368, 6.051, 17.973], [-8.359, 6.063, 20.481], [-6.347, 4.893, 22.201], [-8.362, 3.733, 23.501], [-10.38, 7.213, 16.668], [-10.396, 9.534, 17.978], [-10.374, 9.552, 20.487], [-8.36, 8.382, 22.204], [-10.371, 7.221, 23.499], [-4.338, 3.712, 16.704], [-4.335, 6.061, 17.966], [-4.329, 6.064, 20.478], [-2.317, 4.895, 22.201], [-4.331, 3.734, 23.5], [-6.356, 7.228, 16.676], [-6.346, 9.533, 18.006], [-6.344, 9.55, 20.51], [-4.335, 8.38, 22.203], [-6.347, 7.214, 23.499], [-8.353, 10.708, 16.725], [-8.376, 13.034, 18.001], [-8.36, 13.042, 20.505], [-6.346, 11.87, 22.213], [-8.364, 10.707, 23.502], [-0.008, 0.006, 13.949], [-1.246, 2.686, 13.95], [-2.952, 0.273, 13.961], [-4.646, -2.139, 13.954], [-6.354, -4.558, 13.938], [-2.48, 5.37, 13.939], [-4.183, 2.954, 13.963], [-5.881, 0.544, 13.964], [-7.583, -1.872, 13.95], [-3.724, 8.058, 13.946], [-5.425, 5.633, 13.949], [-7.125, 3.221, 13.952], [-8.822, 0.808, 13.949], [-8.675, 2.504, 11.645], [-7.901, -5.277, 11.645], [-1.549, -0.716, 11.645], [-5.267, 7.334, 11.645], [-6.971, 4.919, 11.645], [-1.084, 4.383, 11.645], [-2.788, 1.968, 11.645], [-4.493, -0.447, 11.645], [-6.197, -2.862, 11.645], [-2.324, 7.066, 11.645], [-4.028, 4.651, 11.645], [-5.732, 2.236, 11.645], [-7.436, -0.179, 11.645], [-7.281, 1.52, 9.323], [-8.52, 4.204, 9.323], [-2.169, 8.765, 9.323], [-3.873, 6.35, 9.323], [-5.577, 3.935, 9.323], [-7.746, -3.578, 9.323], [-1.394, 0.984, 9.323], [-3.098, -1.431, 9.323], [-4.802, -3.846, 9.323], [-8.985, -0.894, 9.323], [-2.634, 3.667, 9.323], [-4.338, 1.252, 9.323], [-6.042, -1.163, 9.323], [-5.887, 0.537, 7.0], [-7.126, 3.22, 7.0], [-8.83, 0.805, 7.0], [-2.479, 5.366, 7.0], [-4.183, 2.952, 7.0], [-6.352, -4.562, 7.0], [0.0, 0.0, 7.0], [-3.718, 8.05, 7.0], [-5.422, 5.635, 7.0], [-7.591, -1.878, 7.0], [-1.239, 2.683, 7.0], [-2.943, 0.268, 7.0], [-4.648, -2.147, 7.0]]}, "structure_after_dft": {"cell_A": [[-2.014, 10.465, 0.0], [-8.056, -6.976, 0.0], [0.0, 0.0, 30.502]], "symbols": ["Se", "In", "Se", "In", "Se", "Se", "In", "Se", "In", "Se", "Se", "In", "Se", "In", "Se", "Se", "In", "Se", "In", "Se", "Se", "In", "Se", "In", "Se", "Se", "In", "Se", "In", "Se", "Se", "In", "Se", "In", "Se", "Ag", "Ag", "Ag", "Ag", "Ag", "Ag", "Ag", "Ag", "Ag", "Ag", "Ag", "Ag", "Ag", "Ag", "Ag", "Ag", "Ag", "Ag", "Ag", "Ag", "Ag", "Ag", "Ag", "Ag", "Ag", "Ag", "Ag", "Ag", "Ag", "Ag", "Ag", "Ag", "Ag", "Ag", "Ag", "Ag", "Ag", "Ag", "Ag", "Ag", "Ag", "Ag", "Ag", "Ag", "Ag", "Ag", "Ag", "Ag", "Ag", "Ag", "Ag", "Ag"], "positions_A": [[-10.376, 0.24, 16.592], [-10.36, 2.546, 17.922], [-10.377, 2.57, 20.438], [-8.364, 1.414, 22.129], [-10.373, 0.245, 23.44], [-12.402, 3.729, 16.69], [-12.39, 6.06, 17.954], [-12.392, 6.054, 20.467], [-10.372, 4.902, 22.134], [-12.375, 3.728, 23.458], [-8.355, 3.726, 16.625], [-8.368, 6.051, 17.924], [-8.361, 6.058, 20.441], [-6.349, 4.894, 22.132], [-8.363, 3.737, 23.448], [-10.384, 7.205, 16.625], [-10.401, 9.529, 17.923], [-10.373, 9.546, 20.439], [-8.356, 8.383, 22.143], [-10.373, 7.226, 23.448], [-4.34, 3.716, 16.672], [-4.328, 6.07, 17.917], [-4.334, 6.056, 20.434], [-2.313, 4.899, 22.122], [-4.328, 3.75, 23.454], [-6.356, 7.228, 16.64], [-6.348, 9.532, 17.968], [-6.349, 9.55, 20.479], [-4.333, 8.382, 22.132], [-6.343, 7.215, 23.45], [-8.355, 10.704, 16.694], [-8.374, 13.034, 17.957], [-8.357, 13.032, 20.469], [-6.345, 11.874, 22.18], [-8.373, 10.709, 23.459], [-0.006, 0.006, 13.938], [-1.242, 2.685, 13.946], [-2.945, 0.28, 13.954], [-4.642, -2.142, 13.952], [-6.354, -4.562, 13.932], [-2.481, 5.37, 13.933], [-4.187, 2.954, 13.953], [-5.878, 0.538, 13.953], [-7.58, -1.873, 13.94], [-3.723, 8.063, 13.938], [-5.427, 5.631, 13.936], [-7.125, 3.217, 13.948], [-8.818, 0.81, 13.936], [-8.675, 2.504, 11.66], [-7.901, -5.277, 11.66], [-1.549, -0.716, 11.66], [-5.267, 7.334, 11.66], [-6.971, 4.919, 11.66], [-1.084, 4.383, 11.66], [-2.788, 1.968, 11.66], [-4.493, -0.447, 11.66], [-6.197, -2.862, 11.66], [-2.324, 7.066, 11.66], [-4.028, 4.651, 11.66], [-5.732, 2.236, 11.66], [-7.436, -0.179, 11.66], [-7.281, 1.52, 9.37], [-8.52, 4.204, 9.37], [-2.169, 8.765, 9.37], [-3.873, 6.35, 9.37], [-5.577, 3.935, 9.37], [-7.746, -3.578, 9.37], [-1.394, 0.984, 9.37], [-3.098, -1.431, 9.37], [-4.802, -3.846, 9.37], [-8.985, -0.894, 9.37], [-2.634, 3.667, 9.37], [-4.338, 1.252, 9.37], [-6.042, -1.163, 9.37], [-5.887, 0.537, 7.078], [-7.126, 3.22, 7.078], [-8.83, 0.805, 7.078], [-2.479, 5.366, 7.078], [-4.183, 2.952, 7.078], [-6.352, -4.562, 7.078], [0.0, 0.0, 7.078], [-3.718, 8.05, 7.078], [-5.422, 5.635, 7.078], [-7.591, -1.878, 7.078], [-1.239, 2.683, 7.078], [-2.943, 0.268, 7.078], [-4.648, -2.147, 7.078]]}}, {"contact_thickness": "5 planes", "contact_strains": [0.0254, 0.0254], "area_A2": 98.35, "weight": 0.5, "values": {"electron_barrier_eV": 0.183, "hole_barrier_eV": 1.355, "work_function_of_slab_underside_eV": 4.365, "vacuum_level_change_on_adding_sheet_eV": 1.167, "rigid_work_of_separation_J_per_m2": 0.539, "spacing_between_outer_planes_A": 2.74}, "largest_force_eV_per_A": 0.01, "structure_from_learned_potential": {"cell_A": [[-2.014, 10.465, 0.0], [-8.056, -6.976, 0.0], [0.0, 0.0, 32.86]], "symbols": ["Se", "In", "Se", "In", "Se", "Se", "In", "Se", "In", "Se", "Se", "In", "Se", "In", "Se", "Se", "In", "Se", "In", "Se", "Se", "In", "Se", "In", "Se", "Se", "In", "Se", "In", "Se", "Se", "In", "Se", "In", "Se", "Ag", "Ag", "Ag", "Ag", "Ag", "Ag", "Ag", "Ag", "Ag", "Ag", "Ag", "Ag", "Ag", "Ag", "Ag", "Ag", "Ag", "Ag", "Ag", "Ag", "Ag", "Ag", "Ag", "Ag", "Ag", "Ag", "Ag", "Ag", "Ag", "Ag", "Ag", "Ag", "Ag", "Ag", "Ag", "Ag", "Ag", "Ag", "Ag", "Ag", "Ag", "Ag", "Ag", "Ag", "Ag", "Ag", "Ag", "Ag", "Ag", "Ag", "Ag", "Ag", "Ag", "Ag", "Ag", "Ag", "Ag", "Ag", "Ag", "Ag", "Ag", "Ag", "Ag", "Ag", "Ag"], "positions_A": [[-6.254, -3.004, 18.993], [-6.235, -0.684, 20.308], [-6.234, -0.677, 22.816], [-4.215, -1.844, 24.517], [-6.224, -3.005, 25.823], [-8.272, 0.498, 19.058], [-8.259, 2.812, 20.361], [-8.253, 2.808, 22.865], [-6.234, 1.644, 24.537], [-8.232, 0.465, 25.849], [-4.216, 0.484, 19.012], [-4.229, 2.813, 20.305], [-4.216, 2.808, 22.812], [-2.204, 1.64, 24.548], [-4.223, 0.477, 25.829], [-6.262, 3.954, 19.015], [-6.26, 6.291, 20.294], [-6.232, 6.298, 22.805], [-4.214, 5.128, 24.517], [-6.218, 3.97, 25.833], [-0.201, 0.473, 19.072], [-0.208, 2.824, 20.323], [-0.187, 2.804, 22.831], [1.83, 1.639, 24.55], [-0.188, 0.491, 25.86], [-2.215, 3.983, 19.008], [-2.219, 6.291, 20.342], [-2.199, 6.306, 22.846], [-0.193, 5.122, 24.532], [-2.208, 3.967, 25.832], [-4.216, 7.471, 19.045], [-4.242, 9.784, 20.35], [-4.207, 9.787, 22.853], [-2.203, 8.617, 24.599], [-4.234, 7.445, 25.839], [0.0, -0.007, 16.3], [-1.241, 2.674, 16.289], [-2.942, 0.263, 16.294], [-4.646, -2.147, 16.281], [-6.357, -4.569, 16.288], [-2.479, 5.367, 16.292], [-4.186, 2.949, 16.278], [-5.896, 0.541, 16.29], [-7.594, -1.872, 16.286], [-3.717, 8.051, 16.302], [-5.418, 5.635, 16.29], [-7.132, 3.22, 16.297], [-8.84, 0.809, 16.3], [-8.675, 2.504, 13.983], [-7.901, -5.277, 13.983], [-1.549, -0.716, 13.983], [-5.267, 7.334, 13.983], [-6.971, 4.919, 13.983], [-1.084, 4.383, 13.983], [-2.788, 1.968, 13.983], [-4.493, -0.447, 13.983], [-6.197, -2.862, 13.983], [-2.324, 7.066, 13.983], [-4.028, 4.651, 13.983], [-5.732, 2.236, 13.983], [-7.436, -0.179, 13.983], [-7.281, 1.52, 11.658], [-8.52, 4.204, 11.658], [-2.169, 8.765, 11.658], [-3.873, 6.35, 11.658], [-5.577, 3.935, 11.658], [-7.746, -3.578, 11.658], [-1.394, 0.984, 11.658], [-3.098, -1.431, 11.658], [-4.802, -3.846, 11.658], [-8.985, -0.894, 11.658], [-2.634, 3.667, 11.658], [-4.338, 1.252, 11.658], [-6.042, -1.163, 11.658], [-5.887, 0.537, 9.326], [-7.126, 3.22, 9.326], [-8.83, 0.805, 9.326], [-2.479, 5.366, 9.326], [-4.183, 2.952, 9.326], [-6.352, -4.562, 9.326], [0.0, 0.0, 9.326], [-3.718, 8.05, 9.326], [-5.422, 5.635, 9.326], [-7.591, -1.878, 9.326], [-1.239, 2.683, 9.326], [-2.943, 0.268, 9.326], [-4.648, -2.147, 9.326], [-4.493, -0.447, 7.0], [-5.732, 2.236, 7.0], [-7.436, -0.179, 7.0], [-1.084, 4.383, 7.0], [-2.788, 1.968, 7.0], [-6.971, 4.919, 7.0], [-8.675, 2.504, 7.0], [-2.324, 7.066, 7.0], [-4.028, 4.651, 7.0], [-6.197, -2.862, 7.0], [-7.901, -5.277, 7.0], [-1.549, -0.716, 7.0], [-5.267, 7.334, 7.0]]}, "structure_after_dft": {"cell_A": [[-2.014, 10.465, 0.0], [-8.056, -6.976, 0.0], [0.0, 0.0, 32.86]], "symbols": ["Se", "In", "Se", "In", "Se", "Se", "In", "Se", "In", "Se", "Se", "In", "Se", "In", "Se", "Se", "In", "Se", "In", "Se", "Se", "In", "Se", "In", "Se", "Se", "In", "Se", "In", "Se", "Se", "In", "Se", "In", "Se", "Ag", "Ag", "Ag", "Ag", "Ag", "Ag", "Ag", "Ag", "Ag", "Ag", "Ag", "Ag", "Ag", "Ag", "Ag", "Ag", "Ag", "Ag", "Ag", "Ag", "Ag", "Ag", "Ag", "Ag", "Ag", "Ag", "Ag", "Ag", "Ag", "Ag", "Ag", "Ag", "Ag", "Ag", "Ag", "Ag", "Ag", "Ag", "Ag", "Ag", "Ag", "Ag", "Ag", "Ag", "Ag", "Ag", "Ag", "Ag", "Ag", "Ag", "Ag", "Ag", "Ag", "Ag", "Ag", "Ag", "Ag", "Ag", "Ag", "Ag", "Ag", "Ag", "Ag", "Ag", "Ag"], "positions_A": [[-6.246, -3.006, 18.954], [-6.228, -0.69, 20.27], [-6.235, -0.68, 22.788], [-4.22, -1.841, 24.476], [-6.231, -3.005, 25.791], [-8.264, 0.494, 19.034], [-8.25, 2.815, 20.313], [-8.251, 2.805, 22.826], [-6.232, 1.648, 24.487], [-8.238, 0.472, 25.805], [-4.216, 0.483, 18.982], [-4.226, 2.807, 20.272], [-4.22, 2.806, 22.792], [-2.208, 1.645, 24.486], [-4.222, 0.482, 25.798], [-6.252, 3.962, 18.992], [-6.262, 6.294, 20.27], [-6.233, 6.295, 22.789], [-4.214, 5.131, 24.481], [-6.227, 3.974, 25.8], [-0.201, 0.475, 19.045], [-0.2, 2.831, 20.275], [-0.192, 2.805, 22.794], [1.828, 1.645, 24.484], [-0.19, 0.493, 25.808], [-2.218, 3.98, 18.977], [-2.214, 6.29, 20.3], [-2.207, 6.299, 22.815], [-0.192, 5.128, 24.478], [-2.204, 3.968, 25.799], [-4.221, 7.463, 19.024], [-4.239, 9.782, 20.305], [-4.216, 9.783, 22.819], [-2.204, 8.621, 24.521], [-4.229, 7.454, 25.804], [-0.003, -0.001, 16.275], [-1.243, 2.678, 16.256], [-2.943, 0.27, 16.265], [-4.643, -2.147, 16.25], [-6.353, -4.567, 16.258], [-2.478, 5.365, 16.262], [-4.183, 2.952, 16.245], [-5.888, 0.543, 16.256], [-7.594, -1.876, 16.252], [-3.714, 8.048, 16.273], [-5.416, 5.632, 16.252], [-7.126, 3.222, 16.269], [-8.83, 0.808, 16.274], [-8.675, 2.504, 13.973], [-7.901, -5.277, 13.973], [-1.549, -0.716, 13.973], [-5.267, 7.334, 13.973], [-6.971, 4.919, 13.973], [-1.084, 4.383, 13.973], [-2.788, 1.968, 13.973], [-4.493, -0.447, 13.973], [-6.197, -2.862, 13.973], [-2.324, 7.066, 13.973], [-4.028, 4.651, 13.973], [-5.732, 2.236, 13.973], [-7.436, -0.179, 13.973], [-7.281, 1.52, 11.674], [-8.52, 4.204, 11.674], [-2.169, 8.765, 11.674], [-3.873, 6.35, 11.674], [-5.577, 3.935, 11.674], [-7.746, -3.578, 11.674], [-1.394, 0.984, 11.674], [-3.098, -1.431, 11.674], [-4.802, -3.846, 11.674], [-8.985, -0.894, 11.674], [-2.634, 3.667, 11.674], [-4.338, 1.252, 11.674], [-6.042, -1.163, 11.674], [-5.887, 0.537, 9.372], [-7.126, 3.22, 9.372], [-8.83, 0.805, 9.372], [-2.479, 5.366, 9.372], [-4.183, 2.952, 9.372], [-6.352, -4.562, 9.372], [0.0, 0.0, 9.372], [-3.718, 8.05, 9.372], [-5.422, 5.635, 9.372], [-7.591, -1.878, 9.372], [-1.239, 2.683, 9.372], [-2.943, 0.268, 9.372], [-4.648, -2.147, 9.372], [-4.493, -0.447, 7.078], [-5.732, 2.236, 7.078], [-7.436, -0.179, 7.078], [-1.084, 4.383, 7.078], [-2.788, 1.968, 7.078], [-6.971, 4.919, 7.078], [-8.675, 2.504, 7.078], [-2.324, 7.066, 7.078], [-4.028, 4.651, 7.078], [-6.197, -2.862, 7.078], [-7.901, -5.277, 7.078], [-1.549, -0.716, 7.078], [-5.267, 7.334, 7.078]]}}], "notes_on_the_results": {"notes": ["the sheet is polar, so its ionisation energy and affinity are those of the side that faces the contact; on the free sheet's far side the vacuum level differs from that side's by +1.36 eV, in r²SCAN", "in the slab's own method the sheet's conduction edge lies at +0.00 eV from the Fermi level, so with 0.1 eV of smearing electrons enter that band and hold the Fermi level there; the electron barrier uses HSE06's edge with its spin–orbit shift, which lies at +0.17 eV from that one", "some of the sheet's atoms lie about a bond's length from the contact's, so mixed states may lie in its gap"]}, "run_times": ["starting structure from the learned potential PET-MAD, 2 runs (87 to 100 atoms): 28 to 34 s each on 16 vCPUs (AMD EPYC).", "r²SCAN+rVV10 relaxation in our DFT code (87 atoms): 536 s on 16 vCPUs (AMD EPYC).", "r²SCAN+rVV10 single point in our DFT code, 2 runs (87 to 100 atoms): 379 to 427 s each on 60 vCPUs (Intel Xeon).", "r²SCAN+rVV10 single points on the whole and its two parts in our DFT code (87 atoms): 276 s on 16 vCPUs (AMD EPYC).", "r²SCAN+rVV10 relaxation in our DFT code (100 atoms): 831 s on 60 vCPUs (Intel Xeon).", "r²SCAN+rVV10 single points on the whole and its two parts in our DFT code (100 atoms): 234 s on 60 vCPUs (AMD EPYC)."]}